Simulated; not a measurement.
{"formula": "W3Ir5", "space_group": "Cmmm", "property": "relaxed structure and formation energy", "method": {"name": "r²SCAN", "program": "dft", "known_error": "On alloys and other crystals with few anions or none in our tests, it missed measured formation enthalpies by 0.05 eV per atom and volumes by 1.5% on average. Its competing phases and elements may have used any of our builds. Put on one zero, their energies agreed within 0.13 meV per atom in nine of ten, but about one magnetic run in fifty ended in another state."}, "notes": ["A learned potential took the relaxation's first steps, and DFT finished it. No distortion of lower symmetry was looked for, except any that an order of spins or orbitals brings, so the crystal may be unstable against one.", "The values with spin–orbit coupling rest on a further run, with no atom moved. All the others leave it out.", "The hull is built from a list of measured and predicted phases of these elements, in the same method. Most of those were relaxed by a learned potential and then loosely by DFT, which in a few left the potential's cell as it was.", "In our tests the cohesive energies of 22 transition metals missed by 0.4 eV per atom on average, and a compound carries its elements' errors in proportion.", "The states at the Fermi level are averaged over about 0.1 eV.", "A label such as W1 counts that element's sites, in the structure's order.", "The formation energy is relative to bcc W and fcc Ir.", "Our list of phases has no other structure of this formula, so none was compared."], "structure": {"cell": {"a": 7.768, "b": 7.794, "c": 3.886}, "sites": [["W", "2a", 0, 0, 0], ["W", "4h", 0.2514, 0, 0.5], ["Ir", "2b", 0.5, 0, 0], ["Ir", "4e", 0.25, 0.25, 0], ["Ir", "4j", 0, 0.247, 0.5]], "relaxed_in": "r²SCAN", "before_relaxation": {"source": "a calculated one from the Alexandria database", "space_group": "Cmmm", "cell": {"a": 7.817, "b": 7.843, "c": 3.918}, "sites": [["W", "2a", 0, 0, 0], ["W", "4h", 0.251, 0, 0.5], ["Ir", "2b", 0.5, 0, 0], ["Ir", "4e", 0.25, 0.25, 0], ["Ir", "4j", 0, 0.2468, 0.5]]}}, "values": {"formation_energy_eV_per_atom": -0.262, "energy_above_hull_meV_per_atom": 88, "cohesive_energy_eV_per_atom": 7.7, "band_gap_eV": 0.0, "states_at_fermi_level_per_eV_per_atom": 0.57, "unenhanced_sommerfeld_coefficient_mJ_per_K2_per_mol_of_atoms": 1.35, "density_g_per_cm3": 21.35, "volume_Å3_per_atom": 14.7, "magnetic_order": "none", "formation_energy_with_spin_orbit_eV_per_atom": -0.256, "band_gap_with_spin_orbit_eV": 0.0, "states_at_fermi_level_with_spin_orbit_per_eV_per_atom": 0.57, "dimensions_of_bonding": 3, "is_polar": false, "nearest_neighbours_Å": {"W–Ir": 2.73, "Ir–Ir": 2.75}, "neighbours": {"W1": "8 Ir (4 at 2.73 and 4 at 2.75 Å) and 4 W at 2.75 Å [cuboctahedron]", "W2": "10 Ir (4 at 2.74, 4 at 2.75 and 2 at 2.76 Å) and 2 W at 2.75 Å [cuboctahedron]", "Ir1": "4 W at 2.74 Å and 8 Ir (4 at 2.75 and 4 at 2.77 Å) [cuboctahedron]", "Ir2": "6 Ir at 2.75 Å and 6 W at 2.75 Å [cuboctahedron]", "Ir3": "6 W (2 at 2.73, 2 at 2.74 and 2 at 2.76 Å) and 6 Ir (4 at 2.75 and 2 at 2.77 Å) [cuboctahedron]"}, "lowest_mixture_of_other_formulas": [{"formula": "WIr2", "space_group": "Pnma", "share_of_atoms": 0.75, "formation_energy_eV_per_atom": -0.367, "structure_is_from": "Alexandria"}, {"formula": "WIr", "space_group": "Pmma", "share_of_atoms": 0.25, "formation_energy_eV_per_atom": -0.301, "structure_is_from": "the Materials Project"}], "energy_above_that_mixture_meV_per_atom": 88}, "notes_on_the_results": {"notes": ["No lower state came from starting with parallel or opposed spins."]}, "run_times": {"relaxation_and_ground_state": ["The learned potential PET-MAD, first guess at the structure, which DFT may not use (8 atoms): 12 s on 4 vCPUs (Intel Xeon).", "r²SCAN single point, 12 runs: from 8 s (8 atoms, 300 k-points, light settings) to 57 s (16 atoms, 160 k-points, spin-polarised, light settings) on 4 vCPUs (Intel Xeon), summing to 5.3 min.", "r²SCAN relaxation, 2 runs (8 atoms): 18 s (800 k-points, 4 steps) and 21 s (300 k-points, 6 steps) on 4 vCPUs (Intel Xeon 6975P-C).", "r²SCAN single point with band energies (8 atoms, 350 k-points, bands at 283 k-points): 23 s on 4 vCPUs (Intel Xeon 6975P-C).", "r²SCAN single point with density of states (8 atoms, 192 k-points, 1,536-point k-mesh for the density of states): 42 s on 4 vCPUs (Intel Xeon Platinum 8488C).", "r²SCAN+SOC single point with density of states (8 atoms, 192 k-points, 1,536-point k-mesh for the density of states): 99 s on 4 vCPUs (Intel Xeon 6975P-C).", "Together these used 35 vCPU-minutes."]}}